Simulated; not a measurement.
{"formula": "Ti4PdIn", "space_group": "P4/mmm", "property": "Bader charges", "method": {"name": "r²SCAN, with Bader's analysis of the density", "program": "our DFT code", "known_error": "In our tests on over 100 crystals, our DFT code's and VASP's mean charges of an element differed by 0.01 e in the median, and by about 0.3 e at most, in perchlorates, where our DFT code's match a calculation with all the electrons."}, "notes": ["Sites are numbered by element in the order of the structure's list, and are given only where an element's atoms differ by 0.05 e or more.", "A Bader charge is not an oxidation state: in a salt it's usually smaller, and in an alloy it also counts how the atoms share the space.", "Our own script averages the atoms' charges, and gives any maximum of the density on a bond between two like atoms of a non-metal or metalloid to those atoms.", "Electrons between the atoms, as in an electride, count as an atom's unless the density has a maximum there."], "structure": {"cell": {"a": 3.133, "c": 10.526}, "sites": [["Ti", "2g", 0, 0, 0.3154], ["Ti", "2h", 0.5, 0.5, 0.1534], ["Pd", "1a", 0, 0, 0], ["In", "1d", 0.5, 0.5, 0.5]], "relaxed_in": "r²SCAN", "starting_structure": "a calculated one from the Alexandria database"}, "values": {"mean_charges_e": {"Ti": 0.63, "Pd": -1.55, "In": -0.96}, "charges_of_unlike_sites_e": {"Ti1": 0.34, "Ti2": 0.91}, "mean_basin_volumes_Å3": {"Ti": 14.2, "Pd": 22.0, "In": 24.6}}, "ground_state": {"method": "r²SCAN", "program": "our DFT code", "energy_above_hull_meV_per_atom": 22, "magnetic_order": "none"}, "run_times": {"this_property": ["Our DFT code, r²SCAN single point with Bader charges (6 atoms, 1,024 k-points): 14 s on 4 vCPUs (AMD EPYC)."]}}